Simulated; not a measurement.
{"formula": "NdPdAs", "space_group": "P6_3/mmc", "property": "plasma frequency and Fermi velocity", "method": {"name": "r²SCAN", "program": "Our DFT code and BoltzTraP2 26.3.1", "known_error": "In our tests on 28 metals, its plasma frequencies missed the measured ones by 13% in the median and were mostly too high, most of all in the magnets Fe and FeSn, at 1.7 and 2.6 times the measured."}, "notes": ["BoltzTraP2 interpolated the bands from 2028 irreducible k-points. The sums over the Fermi surface are at 300 K, without spin–orbit coupling. The plasma frequency is Drude's, unscreened. All electrons are taken to have one mean free path λ, which isn't calculated. Correlations that make electrons heavier are left out.", "The remaining notes are on the crystal's structure and ground state.", "Nd is calculated as trivalent, with its 4f electrons held in the core, so their moment and levels are left out. Its PAW file is pslibrary's, regenerated with an added f projector that was set by agreement with VASP."], "structure": {"cell": {"a": 4.352, "c": 7.854}, "sites": [["Nd", "2a", 0, 0, 0], ["Pd", "2c", "1/3", "2/3", 0.25], ["As", "2d", "1/3", "2/3", 0.75]], "relaxed_in": "r²SCAN", "starting_structure": "a calculated one from the Materials Project"}, "values": {"plasma_frequency_eV": 1.99, "rms_fermi_velocity_1e5_m_per_s": 3.35, "resistivity_times_mean_free_path_1e-16_ohm_m2": 52.5, "lowest_plasma_frequency_eV": 1.2, "highest_plasma_frequency_eV": 2.28, "resistivity_times_mean_free_path_along_best_axis_1e-16_ohm_m2": 41.6, "resistivity_times_mean_free_path_along_worst_axis_1e-16_ohm_m2": 111}, "ground_state": {"method": "r²SCAN", "program": "our DFT code", "energy_above_hull_meV_per_atom": 0, "magnetic_order_without_4f_moments": "none"}, "notes_on_the_results": {"notes": ["The plasma frequency is 2.28 eV in the ab plane and 1.20 along c, with a root mean square of 1.99. On their own k-mesh, these sums have 0.29 states per eV and atom at the Fermi level.", "The resistivity times λ is 41.6 × 10⁻¹⁶ Ω m² in the ab plane and 111 along c, with a harmonic mean of 52.5.", "The remaining notes are on the crystal's structure and ground state.", "The crystal's relaxation began in space group P6_3mc with 6 atoms in the primitive cell, and ended within 0.03 Å of the higher symmetry of space group P6_3/mmc."]}, "run_times": {"this_property": ["Our DFT code, r²SCAN single point with band energies, 2 runs (6 atoms, 405 k-points): 13 s (bands at 64 k-points) and 20 s (bands at 135 k-points) on 4 vCPUs (AMD EPYC).", "Our DFT code, r²SCAN single point with band energies, 7 runs (6 atoms, 405 k-points): from 12 s (bands at 336 k-points) to 32 s (bands at 2,028 k-points) on 16 vCPUs (AMD EPYC), summing to 1.9 min.", "BoltzTraP2, band interpolation and Boltzmann transport, 5 runs (6 atoms, 6 bands): from 5 s (64 irreducible k-points) to 46 s (2,028 irreducible k-points) on 4 vCPUs (AMD EPYC), summing to 75 s.", "Together these used 38 vCPU-minutes."]}}